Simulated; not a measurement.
{"formula": "Li7PuO6", "space_group": "R3", "property": "relaxed structure and formation energy", "method": {"name": "r²SCAN", "program": "dft", "known_error": "On compounds of Pa to Cm in our tests, with or without rVV10, it missed over 50 measured formation enthalpies by 0.07 to 0.08 eV per atom and 147 volumes by 2.2% on average."}, "notes": ["A learned potential took the relaxation's first steps, and DFT finished it. No distortion of lower symmetry was looked for, except any that an order of spins or orbitals brings, so the crystal may be unstable against one.", "The values with spin–orbit coupling rest on a further run, with no atom moved and the spins started along c. All the others leave it out. With Pa to Cm we haven't tested the coupling's effect on the formation energy against measurement, and it can differ much between functionals and between programs.", "The hull is built from a list of measured and predicted phases of these elements, in the same method. Most of those were relaxed by a learned potential and then loosely by DFT, which in a few left the potential's cell as it was.", "In our tests the cohesive energies of Th to Cm missed by up to 1 eV per atom.", "The density takes Pu's mass number as 244.", "A label such as Li1 counts that element's sites, in the structure's order.", "The formation energy is relative to bcc Li, distorted δ-Pu (not its usual form, antiferromagnetic in r²SCAN, unlike the real metal) and O₂ molecules.", "Our list of phases has no other structure of this formula, so none was compared.", "A partly filled 5f shell has several states in r²SCAN, and a calculation can end in one that is up to 0.1 eV per atom above the lowest, with another gap and another ranking of the magnetic orders.", "The moments on plutonium are the spins alone, without the orbital moment, which opposes the spin and is usually as large or larger. The real moments on plutonium, and their order, may be quite different, or they may vanish.", "Plutonium has no stable isotope, so this crystal is radioactive.", "r²SCAN can choose the wrong magnetic order, or give one to a crystal that really has none."], "caution": "Some of these results are doubtful; see the notes after them.", "values": {"formation_energy_eV_per_atom": -2.3, "energy_above_hull_meV_per_atom": 28, "cohesive_energy_eV_per_atom": 4.54, "band_gap_eV": 1.3, "gap_is_direct": false, "least_direct_gap_eV": 1.32, "density_g_per_cm3": 4.6, "volume_Å3_per_atom": 10.01, "magnetic_order": "ferromagnetic", "kind_of_order_is_decided_in_this_method": false, "net_moment_μB_per_formula_unit": 3.0, "formation_energy_with_spin_orbit_eV_per_atom": -2.326, "band_gap_with_spin_orbit_eV": 1.31, "dimensions_of_bonding": 3, "is_polar": true, "nearest_neighbours_Å": {"Li–O": 1.86, "Pu–O": 2.12}, "neighbours": {"Li1": "6 O (3 at 2.07 and 3 at 2.54 Å) and 3 Li at 2.52 Å [LiO₆ octahedron, uneven bonds, angles 82 to 98°]", "Li2": "4 O at 1.86 to 2.06 Å [LiO₄ tetrahedron, uneven bonds, angles 91 to 128°]", "Li3": "4 O at 1.94 to 2.01 Å [LiO₄, with angles of 97 to 135°]", "Pu": "6 O (3 at 2.12 and 3 at 2.18 Å) [PuO₆ octahedron, angles 85 to 98°]", "O1": "5 Li (4 at 1.86 to 2.06 and 1 at 2.54 Å) and 1 Pu at 2.12 Å", "O2": "5 Li at 1.94 to 2.07 Å and 1 Pu at 2.18 Å"}, "shortest_distances_of_other_pairs_Å": {"Li–Li": 2.37, "Li–Pu": 2.79}, "lowest_mixture_of_other_formulas": [{"formula": "Li3PuO4", "space_group": "I4/mmm", "share_of_atoms": 0.571, "formation_energy_eV_per_atom": -2.588, "structure_is_by_analogy": true}, {"formula": "Li2O", "space_group": "Fm-3m", "share_of_atoms": 0.429, "formation_energy_eV_per_atom": -1.982, "structure_is_from": "the Materials Project"}], "energy_above_that_mixture_meV_per_atom": 28}, "structure": {"cell": {"a": 5.618, "c": 15.387}, "sites": [["Li", "3a", 0, 0, 0], ["Li", "9b", 0.0039, 0.6171, 0.4715], ["Li", "9b", 0.0128, 0.2869, 0.5665], ["Pu", "3a", 0, 0, 0.3538], ["O", "9b", 0.0427, 0.3649, 0.1062], ["O", "9b", 0.0452, 0.7033, 0.9347]], "relaxed_in": "r²SCAN", "before_relaxation": {"source": "a calculated one from the Open Quantum Materials Database", "space_group": "R3", "cell": {"a": 5.614, "c": 15.372}, "sites": [["Li", "3a", 0, 0, 0], ["Li", "9b", 0.0078, 0.6221, 0.4665], ["Li", "9b", 0.0123, 0.2868, 0.5618], ["Pu", "3a", 0, 0, 0.3481], ["O", "9b", 0.0395, 0.3608, 0.1007], ["O", "9b", 0.0411, 0.701, 0.9296]]}}, "notes_on_the_results": {"notes": ["The lowest orders that were compared lie within 1 meV per magnetic atom of each other, so in this method the crystal would order only below about 10 K, if at all, unless other pairs of spins couple more strongly.", "Through its 6 O, Li1 shares edges with 6 Li and 3 Pu, and corners with 12 Li (Li–O–Li 117 to 155°). Through their 4 O, Li2 and Li3 each share edges with 4 Li and 1 Pu, and corners with 8 Li (Li–O–Li 88 to 155°) and 2 Pu. Through its 6 O, Pu shares edges with 9 Li, and corners with 12 Li.", "The relaxed crystal is itself among the listed phases, one from OQMD.", "The magnetic order is undecided, since the lowest states are too close to rank with confidence.", "The band gap is indirect, from a point near k = (0.2, −0.11, 0.33) to the zone-boundary point k = (0.5, 0, 0.5). Both edges of the gap belong to the majority spin. The least direct gap within one spin lies at the zone-boundary point k = (0.5, 0, 0.5). r²SCAN puts the filled 5f levels of plutonium too high and the empty ones too low, so the real gap may be much wider than r²SCAN's, as it was by 1.5 to 2 eV in our tests of three dioxides. Here k is in the reciprocal axes of the conventional cell."]}, "run_times": {"relaxation_and_ground_state": ["The learned potential PET-OMat, first guess at the structure, which DFT may not use (14 atoms): 7 s on 4 vCPUs (Intel Xeon).", "r²SCAN single point, 3 runs (14 atoms): from 15 s (245 k-points, light settings) to 20 s (4×4×4 k-mesh, spin-polarised) on 4 vCPUs, summing to 54 s.", "r²SCAN single point, 27 runs (spin-polarised): from 12 s (14 atoms, 245 k-points, light settings) to 6.5 min (28 atoms, 144 k-points) on 16 vCPUs, summing to 41 min.", "r²SCAN relaxation, 3 runs (spin-polarised): from 74 s (14 atoms, 320 k-points, 7 steps) to 3.0 min (28 atoms, 32 k-points, 5 steps) on 16 vCPUs (AMD EPYC), summing to 7.1 min.", "r²SCAN single point with band energies, 2 runs (14 atoms, 294 k-points, spin-polarised): 1.8 min (bands at 22 k-points) and 2.5 min (bands at 261 k-points) on 16 vCPUs (AMD EPYC).", "r²SCAN single point with band energies (14 atoms, 48 k-points, bands at 16 k-points, spin-polarised): 3.9 min on 4 vCPUs (Intel Xeon).", "r²SCAN+SOC single point with band energies (14 atoms, 48 k-points, bands at 16 k-points): 2.8 min on 16 vCPUs (AMD EPYC).", "Together these used 15 vCPU-hours."]}}